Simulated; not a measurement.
{"material": "AuZn on c-BN(110)", "family": "contacts to nitride semiconductors", "design": {"semiconductor": "c-BN", "face": "(110)", "contact": "AuZn"}, "name": "AuZn on c-BN(110)", "semiconductor": "c-BN", "semiconductor_face": "(110)", "contact": "AuZn", "contact_structure": "relaxed from COD 1510322", "contact_space_group": "Pm-3m", "spin": "none, so any magnetic order is left out", "terminating_element": null, "segregated_element": null, "method": "Periodic cells of alternating semiconductor and contact, each with two interfaces and its own orientation of the contact, which takes the strain. The learned potential PET-MAD chose each cell's endings and arrangement. Our DFT code then relaxed all but the semiconductor's middle in r²SCAN (PAW, 480 eV). A barrier joins r²SCAN's Fermi level to the bulk's HSE06 band edges through the electrostatic potential in that middle, with spin–orbit coupling in the valence edge. It and the interface energy are means of the cell's two interfaces. The interface energy is against the bulk semiconductor and the strained contact, whose strain energy is the learned potential's, at the chemical potentials given, which are in the middle of any range that is left free, and against the pure element for any added atoms. That with no reservoir has each cell at the potentials that favour it least, of those that the two crystals allow. A relaxation has settled once its forces are under 0.12 eV/Å and the next step promises under 0.03 eV, or once they are under 0.35 eV/Å and two steps have gained under 0.03 eV.", "check_against_measurements": {"summary": "This method failed its comparison with measurements on such contacts. Against published electron barriers of 13 contacts on GaN and AlN, it was 1.16 eV off (root mean square), though studies of n-type and p-type layers differ by more than that among themselves. Within one study, the difference between two contacts was 1.00 eV off, which is worse than the 0.42 eV of predicting none. AlGaN₂, BN, most compounds and interface energies are unchecked. That comparison came before the search was made to favour stoichiometric faces, and a rerun of most of its cases was still worse than predicting none. The calculated gaps of GaN and AlN are 3.15 and 5.61 eV, against a measured 3.43 (Liu et al., MRS Proceedings) and 6.02 (Physical Review B 82, 075208, 2010). So these values are this method's, and aren't known to be a real contact's.", "properties": {}}, "notes": ["with one cell, the barrier is that of the arrangement found, and another search could give a different one", "every interface is clean and at 0 K; the search lets the outer 3 to 4 Å of each crystal mix, which for a reactive metal can take up most or all of the contact, as that may be only 11 Å thick", "the search is short and can miss the lowest arrangement, and the barriers have no image lowering or band bending", "the k-mesh is shifted to leave out the zone's centre, so states at a band's very edge aren't sampled; a negative barrier means that the Fermi level lies in the band, and its size is rough", "VASP supplied the band edges' small steps from the k-mesh to the true extrema, and the spin–orbit shift", "in choosing the cells, any more or less N than a stoichiometric face has was priced at whichever end of the semiconductor's range of chemical potentials favours it least"], "electron_barrier_eV": 2.34, "hole_barrier_eV": 3.44, "hse06_band_gap_eV": 5.78, "interface_energy_J_per_m2": 3.64, "interface_energy_with_no_reservoir_J_per_m2": 3.77, "values_are": "means over the cells", "cells_without_a_result": 0, "barrier_standard_error_eV": 0.35, "barrier_standard_error_is": "from the difference between a cell's two interfaces", "chemical_potentials_against_the_elements_eV": {"B": -1.32, "N": -1.32, "Au": -0.22, "Zn": -0.22}, "cells": [{"contact_face": "(110)", "contact_strains_percent": [-0.6, -0.6], "area_angstrom2": 27.7, "formula": "Au9B42N42Zn11", "electron_barrier_eV": 2.34, "hole_barrier_eV": 3.44, "interface_energy_J_per_m2": 3.64, "rough_electron_barriers_at_the_semiconductors_upper_and_lower_faces_from_the_field_in_its_middle_eV": [1.99, 2.69], "k_mesh": [6, 4, 1], "largest_force_eV_per_angstrom": 0.276, "relaxation_settled": true, "thickest_mixed_layer_angstrom": 0.0, "contact_atoms": 20, "contact_atoms_over_3.6_angstrom_from_the_semiconductors": 15, "structure_from_the_learned_potential": {"lattice_angstrom": [[2.555, 3.613, 0.0], [-5.11, 3.613, 0.0], [0.051, -0.516, 31.428]], "species": ["Zn", "Au", "Zn", "Au", "Au", "Zn", "Zn", "N", "N", "N", "B", "B", "B", "N", "N", "N", "B", "B", "B", "N", "N", "N", "B", "B", "B", "N", "N", "N", "B", "B", "B", "N", "N", "N", "B", "B", "B", "N", "N", "N", "B", "B", "B", "N", "N", "N", "B", "B", "B", "N", "N", "N", "B", "B", "B", "N", "N", "N", "B", "B", "B", "N", "N", "N", "B", "B", "B", "B", "B", "B", "N", "N", "N", "B", "B", "B", "N", "N", "N", "B", "B", "B", "N", "N", "N", "B", "B", "B", "N", "N", "N", "Zn", "Au", "Au", "Zn", "Zn", "Au", "Zn", "Au", "Zn", "Au", "Zn", "Au", "Zn"], "cartesian_positions_angstrom": [[-2.425, 1.86, -12.778], [-2.539, 4.51, -12.678], [-0.164, 0.244, -12.557], [-0.117, 3.098, -11.656], [-1.351, 6.221, -10.686], [-3.692, 5.19, -10.314], [-1.535, 1.474, -10.298], [1.276, 4.414, -8.341], [-3.821, 4.45, -8.309], [-1.27, 4.411, -8.302], [0.014, 0.111, -8.119], [-2.538, 3.745, -8.086], [-0.013, 3.742, -8.076], [-2.545, 6.282, -7.068], [-2.551, 2.658, -7.066], [0.001, 2.657, -7.065], [-1.272, 5.387, -7.04], [-1.274, 1.781, -7.03], [1.285, 1.792, -7.027], [-1.279, 0.881, -5.759], [-3.832, 4.499, -5.753], [-1.28, 4.499, -5.747], [0.001, -0.009, -5.722], [-2.553, 3.603, -5.715], [-0.005, 3.606, -5.711], [0.0, 2.697, -4.478], [-2.554, 6.317, -4.48], [-2.559, 2.693, -4.478], [1.281, 1.802, -4.456], [-1.276, 1.799, -4.459], [-1.283, 5.411, -4.456], [-1.278, 4.517, -3.194], [-3.832, 4.517, -3.194], [-1.278, 0.903, -3.194], [-2.555, 3.613, -3.194], [-5.11, 3.613, -3.194], [0.0, 3.613, -3.194], [-2.555, 2.71, -1.916], [-2.555, 6.323, -1.916], [0.0, 2.71, -1.916], [-1.278, 5.42, -1.916], [1.278, 1.807, -1.916], [-1.278, 1.807, -1.916], [-1.278, 4.517, -0.639], [-3.832, 4.517, -0.639], [-1.278, 0.903, -0.639], [-2.555, 3.613, -0.639], [0.0, 0.0, -0.639], [0.0, 3.613, -0.639], [-2.555, 2.71, 0.639], [-2.555, 6.323, 0.639], [0.0, 2.71, 0.639], [-1.278, 5.42, 0.639], [-3.832, 5.42, 0.639], [-1.278, 1.807, 0.639], [-1.278, 4.517, 1.916], [-3.832, 4.517, 1.916], [-1.278, 0.903, 1.916], [-2.555, 3.613, 1.916], [-5.11, 3.613, 1.916], [0.0, 3.613, 1.916], [-2.555, 2.71, 3.194], [-2.555, 6.323, 3.194], [0.0, 2.71, 3.194], [-1.278, 5.42, 3.194], [1.278, 1.807, 3.194], [-1.278, 1.807, 3.194], [0.003, 3.608, 4.458], [-2.558, 3.607, 4.462], [0.002, 0.002, 4.457], [-1.278, 4.503, 4.477], [-3.832, 4.513, 4.478], [-1.279, 0.896, 4.48], [1.276, 1.807, 5.713], [-1.276, 5.414, 5.715], [-1.276, 1.809, 5.715], [0.002, 2.697, 5.743], [-2.556, 2.697, 5.753], [-2.558, 6.312, 5.751], [0.003, 0.001, 7.018], [0.011, 3.596, 7.037], [-2.557, 3.588, 7.054], [1.284, 4.483, 7.066], [-3.828, 4.482, 7.06], [-1.278, 4.469, 7.07], [1.257, 1.952, 8.072], [-1.252, 5.554, 8.076], [-1.275, 1.975, 8.08], [-2.556, 2.618, 8.317], [0.005, 2.627, 8.309], [-2.551, 6.232, 8.332], [-2.531, 6.941, 10.23], [-1.299, 0.632, 12.146], [-3.673, 2.265, 12.041], [-1.223, 3.268, 12.128], [1.367, 1.428, 12.04], [0.098, 2.307, 14.356], [-5.013, 3.202, 14.251], [-2.541, 4.148, 14.464], [-2.542, 1.452, 14.406], [-1.178, 0.451, 16.492], [-3.867, 5.054, 16.767], [-3.858, 2.312, 16.64], [-1.168, 3.148, 16.619]]}, "structure_relaxed_in_r2scan": {"lattice_angstrom": [[2.555, 3.613, 0.0], [-5.11, 3.613, 0.0], [0.069, -0.492, 30.786]], "species": ["Zn", "Au", "Zn", "Au", "Au", "Zn", "Zn", "N", "N", "N", "B", "B", "B", "N", "N", "N", "B", "B", "B", "N", "N", "N", "B", "B", "B", "N", "N", "N", "B", "B", "B", "N", "N", "N", "B", "B", "B", "N", "N", "N", "B", "B", "B", "N", "N", "N", "B", "B", "B", "N", "N", "N", "B", "B", "B", "N", "N", "N", "B", "B", "B", "N", "N", "N", "B", "B", "B", "B", "B", "B", "N", "N", "N", "B", "B", "B", "N", "N", "N", "B", "B", "B", "N", "N", "N", "B", "B", "B", "N", "N", "N", "Zn", "Au", "Au", "Zn", "Zn", "Au", "Zn", "Au", "Zn", "Au", "Zn", "Au", "Zn"], "cartesian_positions_angstrom": [[-2.549, 2.167, -12.275], [-2.492, 4.82, -12.441], [0.051, 0.314, -11.999], [0.006, 3.159, -11.819], [-1.343, 6.195, -10.052], [-3.77, 5.428, -10.111], [-1.417, 1.912, -10.065], [1.276, 4.471, -8.319], [-3.836, 4.562, -8.234], [-1.282, 4.448, -8.286], [0.042, 0.077, -8.265], [-2.59, 3.687, -8.268], [-0.011, 3.777, -8.106], [-2.537, 6.33, -7.036], [-2.565, 2.694, -7.043], [-0.001, 2.712, -7.036], [-1.282, 5.418, -7.05], [-1.279, 1.82, -7.05], [1.291, 1.839, -7.026], [-1.275, 0.912, -5.75], [-3.833, 4.527, -5.735], [-1.284, 4.52, -5.742], [0.007, 0.009, -5.749], [-2.56, 3.617, -5.75], [-0.005, 3.632, -5.732], [0.003, 2.716, -4.469], [-2.548, 6.326, -4.469], [-2.551, 2.711, -4.47], [1.283, 1.811, -4.471], [-1.274, 1.811, -4.474], [-1.273, 5.421, -4.473], [-1.278, 4.517, -3.194], [-3.832, 4.517, -3.194], [-1.278, 0.903, -3.194], [-2.555, 3.613, -3.194], [-5.11, 3.613, -3.194], [0.0, 3.613, -3.194], [-2.555, 2.71, -1.916], [-2.555, 6.323, -1.916], [0.0, 2.71, -1.916], [-1.278, 5.42, -1.916], [1.278, 1.807, -1.916], [-1.278, 1.807, -1.916], [-1.278, 4.517, -0.639], [-3.832, 4.517, -0.639], [-1.278, 0.903, -0.639], [-2.555, 3.613, -0.639], [0.0, 0.0, -0.639], [0.0, 3.613, -0.639], [-2.555, 2.71, 0.639], [-2.555, 6.323, 0.639], [0.0, 2.71, 0.639], [-1.278, 5.42, 0.639], [-3.832, 5.42, 0.639], [-1.278, 1.807, 0.639], [-1.278, 4.517, 1.916], [-3.832, 4.517, 1.916], [-1.278, 0.903, 1.916], [-2.555, 3.613, 1.916], [-5.11, 3.613, 1.916], [0.0, 3.613, 1.916], [-2.555, 2.71, 3.194], [-2.555, 6.323, 3.194], [0.0, 2.71, 3.194], [-1.278, 5.42, 3.194], [1.278, 1.807, 3.194], [-1.278, 1.807, 3.194], [0.004, 3.604, 4.478], [-2.555, 3.608, 4.47], [0.004, -0.005, 4.474], [-1.276, 4.511, 4.472], [-3.83, 4.512, 4.472], [-1.273, 0.899, 4.476], [1.277, 1.802, 5.745], [-1.278, 5.423, 5.725], [-1.272, 1.81, 5.737], [0.007, 2.702, 5.748], [-2.556, 2.704, 5.739], [-2.557, 6.318, 5.753], [0.001, -0.001, 7.057], [-0.0, 3.613, 7.072], [-2.561, 3.613, 7.068], [1.279, 4.485, 7.055], [-3.833, 4.495, 7.055], [-1.284, 4.492, 7.037], [1.249, 1.916, 8.21], [-1.256, 5.574, 8.067], [-1.277, 1.98, 8.097], [-2.556, 2.645, 8.278], [-0.016, 2.668, 8.276], [-2.541, 6.256, 8.315], [-2.219, 7.256, 10.081], [-1.355, 0.591, 11.925], [-3.698, 2.259, 11.999], [-1.273, 3.269, 11.738], [1.413, 1.546, 11.688], [0.002, 2.287, 13.944], [-5.15, 3.233, 14.14], [-2.584, 4.128, 14.062], [-2.51, 1.368, 14.34], [-1.15, 0.589, 16.6], [-3.824, 5.237, 16.277], [-3.771, 2.579, 16.371], [-1.1, 3.269, 16.279]]}}], "notes_on_the_results": {"notes": ["the search could add or remove atoms at the chemical potentials given, as if from a reservoir, and the interface energy includes what that gained; had the two crystals been their only source, with pure elements left over, the same cells would give 3.77 J/m², or less if those elements reacted in turn"]}, "run_times": ["structure search with the learned potential PET-MAD (104 atoms): 644 s on 16 vCPUs (AMD EPYC).", "r²SCAN relaxation in our DFT code (104 atoms): 171 s on 16 vCPUs (AMD EPYC).", "r²SCAN single point in our DFT code (104 atoms): 276 s on 16 vCPUs (Intel Xeon)."]}